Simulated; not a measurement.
{"formula": "C10H12O4S", "space_group": "P2_1", "property": "band gap", "method": {"name": "HSE06, without phonons or spin–orbit coupling, but for the values that name the coupling", "program": "dft", "known_error": "In our tests on crystals of molecules or rare-gas atoms, HSE06's gap was 2 to 4.6 eV narrower than our G₀W₀'s and 3.8 narrower than one measured band gap, though 0.3 above one edge of absorption."}, "notes": ["HSE06's band edges were sought on its k-mesh, at points where the ground state's bands lie at or near their edges, and where its own levels pointed to a narrower gap. So a place that symmetry doesn't fix is usually taken from those bands, and is only rough.", "Coordinates of k are in the reciprocal axes of the conventional cell."], "values": {"band_gap_eV": 5.24, "gap_type": "indirect, but nearly direct", "valence_top_at": "near k = (0.52, 0.45, −0.28)", "conduction_bottom_at": "near k = (0.01, 0.41, 0.11)", "least_direct_gap_eV": 5.27, "least_direct_gap_at": "near k = (0.24, 0.43, −0.15)", "band_gap_with_spin_orbit_eV": 5.24}, "structure": {"cell": {"a": 8.658, "b": 5.634, "c": 11.131, "beta": 111.13}, "sites": [["C", "2a", -0.0004, 0, 0.116], ["C", "2a", 0.0903, 0.2206, 0.3586], ["C", "2a", 0.1011, 0.038, 0.4457], ["C", "2a", 0.1848, 0.0051, 0.153], ["C", "2a", 0.2051, 0.405, 0.3866], ["C", "2a", 0.2305, 0.0413, 0.5642], ["C", "2a", 0.3328, 0.4063, 0.5062], ["C", "2a", 0.3455, 0.2255, 0.5945], ["C", "2a", 0.4164, 0.2343, 0.1588], ["C", "2a", 0.4466, 0.4278, 0.077], ["H", "2a", 0.0092, 0.8976, 0.4212], ["H", "2a", 0.0389, 0.3248, 0.8644], ["H", "2a", 0.0644, 0.5473, 0.985], ["H", "2a", 0.1951, 0.5432, 0.3164], ["H", "2a", 0.2413, 0.8998, 0.6327], ["H", "2a", 0.3927, 0.5953, 0.0914], ["H", "2a", 0.3932, 0.3804, 0.9753], ["H", "2a", 0.4231, 0.5487, 0.5301], ["H", "2a", 0.4463, 0.2292, 0.6869], ["H", "2a", 0.4676, 0.0648, 0.1448], ["H", "2a", 0.4657, 0.2768, 0.2616], ["H", "2a", 0.4202, 0.9517, 0.8971], ["O", "2a", 0.0863, 0.9398, 0.8544], ["O", "2a", 0.2151, 0.6061, 0.7771], ["O", "2a", 0.2376, 0.2084, 0.1219], ["O", "2a", 0.273, 0.8411, 0.2073], ["S", "2a", 0.0712, 0.7099, 0.7932]], "relaxed_in": "r²SCAN+rVV10", "starting_structure": "a measured one from the Crystallography Open Database"}, "ground_state": {"method": "r²SCAN+rVV10", "program": "dft", "energy_above_hull_meV_per_atom": 203, "band_gap_eV": 4.49, "magnetic_order": "none"}, "notes_on_the_results": {"notes": ["Spin–orbit coupling doesn't change the gap in r²SCAN on this structure, and so is taken not to change HSE06's.", "The remaining notes are on the crystal's structure and ground state.", "Its volume ends 8% smaller than in the measured structure from which it began. The calculation leaves out thermal and zero-point expansion."]}, "run_times": {"this_property": ["HSE06 single point with band energies (54 atoms, 12 k-points, bands at 9 k-points): 54 s on 16 vCPUs (AMD EPYC).", "r²SCAN single point, 2 runs (54 atoms): 7 s (24 k-points) and 24 s (96 k-points) on 16 vCPUs (AMD EPYC).", "r²SCAN single point with band energies, 5 runs (54 atoms, 24 k-points): from 12 s (bands at 10 k-points) to 31 s (bands at 61 k-points) on 16 vCPUs (AMD EPYC), summing to 99 s.", "r²SCAN+SOC single point with band energies (54 atoms, 24 k-points, with a search for the band edges over many further k-points): 93 s on 16 vCPUs (AMD EPYC).", "Together these used 74 vCPU-minutes.", "Of these, the runs added for a study of the band edges with spin–orbit coupling (methods run: r²SCAN, r²SCAN+SOC) used 59 vCPU-minutes.", "A calculation may also rest on runs that weren't added for it."]}}